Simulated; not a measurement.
{"formula": "CsMgNpTe3", "space_group": "Cmcm", "property": "effective masses", "method": {"name": "r²SCAN+rVV10 without spin–orbit coupling or phonons, as the bare bands' conductivity masses, averaged over each edge's carriers at 300 K", "program": "The DFT code and BoltzTraP2 26.3.1", "known_error": "We have no test on magnets or on bands as narrow as its electrons', whose masses depend strongly on the functional, and whose real carriers often hop as small polarons."}, "notes": ["A carrier's mass is the harmonic mean over directions.", "The distance to the next band is the least at one k-point, among the states within 0.1 eV of the edge.", "A density-of-states mass is that of one band with both spins which would hold as many carriers.", "The moments are held in their order, which a real crystal may have lost at 300 K. Another order, even of nearly the same energy, can halve or double a heavy mass.", "In reality an actinide's 5f bands are much changed by spin–orbit coupling and by correlation, which are left out, so the figures for any edge that is made of them are only a rough guide.", "Coordinates of k are in the reciprocal axes of the conventional cell.", "The remaining notes are on the crystal's structure and ground state.", "A partly filled 5f shell has several states in r²SCAN, and a calculation can end in one that is up to 0.1 eV per atom above the lowest, with another gap and another ranking of the magnetic orders.", "The ground state's moments on neptunium are the spins alone, without the orbital moments that spin–orbit coupling brings. The real moments on neptunium, and their order, may be quite different, or they may vanish.", "With moments on an open 5f shell, the gap in r²SCAN+rVV10 was typically one to two thirds of HSE06's in our tests, both without spin–orbit coupling, which may narrow them.", "With spin–orbit coupling a gap in r²SCAN+rVV10 is usually too narrow, so it needn't be nearer the real one than the gap without.", "r²SCAN+rVV10 can choose the wrong magnetic order, or give one to a crystal that really has none."], "caution": "The crystal's structure or ground state is in some doubt; see the notes after the results.", "structure": {"cell": {"a": 4.613, "b": 16.616, "c": 12.078}, "sites": [["Cs", "4c", 0, 0.256, 0.25], ["Mg", "4c", 0, 0.5394, 0.25], ["Np", "4a", 0, 0, 0], ["Te", "4c", 0, 0.9394, 0.25], ["Te", "8f", 0, 0.3744, 0.5548]], "relaxed_in": "r²SCAN+rVV10", "starting_structure": "a calculated one from the Open Quantum Materials Database"}, "values": {"electron_mass_mₑ": 3.8, "electron_masses_by_direction_mₑ": {"along a": 2.6, "along c": 2.7, "along b": 28}, "electron_density_of_states_mass_mₑ": 4.1, "effective_density_of_conduction_states_at_300_K_per_cm3": 2.1e+20, "conduction_bottom_at": "zone-boundary point k = (0, 1, 0)", "distance_to_the_next_conduction_band_of_its_spin_eV": 0.0, "distance_to_the_conduction_bottom_of_the_other_spin_eV": 0.42, "hole_mass_mₑ": 0.71, "hole_masses_by_direction_mₑ": {"along a": 0.25, "along b": 7.1, "along c": 28}, "hole_density_of_states_mass_mₑ": 1.5, "effective_density_of_valence_states_at_300_K_per_cm3": 4.7e+19, "valence_top_at": "Γ", "distance_to_the_next_valence_band_of_its_spin_eV": 0.0, "distance_to_the_valence_top_of_the_other_spin_eV": 1.04}, "ground_state": {"method": "r²SCAN+rVV10", "program": "dft", "energy_above_hull_meV_per_atom": null, "magnetic_order": "ferromagnetic", "kind_of_order_is_decided_in_this_method": false}, "notes_on_the_results": {"notes": ["The remaining notes are on the crystal's structure and ground state.", "The magnetic order is undecided, since the lowest states are too close to rank with confidence.", "The gap depends on the order: in r²SCAN+rVV10 and on the same k-points, another state, with opposed spins and no net moment, has a gap that is 0.06 eV wider.", "A run with spin–orbit coupling can settle in several states, so it was started both afresh and from the saved density of a run without the coupling. The start from the density gives the values with the coupling, since it ended 178 meV per Np atom below the fresh start, which had a gap of 0.41 eV. These starts can't rule out a still lower state. Each run that read the density was on the DFT code, and its time includes a repeat of the run that saved it."]}, "run_times": {"this_property": ["r²SCAN+rVV10 single point with band energies, 6 runs (12 atoms, 96 k-points, spin-polarised): from 88 s (bands at 28 k-points) to 4.3 min (bands at 320 k-points) on 16 vCPUs, summing to 18 min.", "BoltzTraP2, band interpolation and Boltzmann transport (12 atoms, 11 bands, 669 irreducible k-points): 13 s on 4 vCPUs (Intel Xeon).", "Together these used 4.8 vCPU-hours."]}}